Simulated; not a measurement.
{"step": "CCHCHC* → CHCHC* + C*", "face": "C49-TiSi₂(021)", "about": "Part of a network of reactions for the thermal atomic layer deposition of TiSi2 on itself. The slab was cut from the crystal at rev-vdW-DF2's lattice (a = 3.537, b = 13.585, c = 3.572 Å), and is 8.6 Å thick, with its lowest 56% of atoms held and Si outermost. In rev-vdW-DF2 it had the lowest surface energy, by only 0.1%, of 34 endings of 9 low-index faces that aren't polar, each in its smallest cell, at chemical potentials midway between those of the film's equilibria with its two neighbouring solids. In rev-vdW-DF2's tests of this slab with Cl, CO and an adatom, a finer k-mesh than the energies' moved an energy of adsorption by up to 0.010 eV (0.7%), a wider cell (where the site was the same) by 0.01 eV (0.8%), and more held layers by 0.04 eV (3.3%), where the percentages are of those energies' mean size. By rev-vdW-DF2's static energies this ending would take up more Si even at the film's Si-poor limit, so a lone fragment here binds to a face that would probably be partly covered. The solid TiSi2 of a cycle's reactions is the usual form, against which this one's static energy is -0.015 eV an atom in rev-vdW-DF2. The film is taken to be this form of the crystal, though it may grow in another, or be amorphous.", "method": "Plane-wave PAW DFT in our DFT code. rev-vdW-DF2 made the structures and vibrations, from starts that learned potentials proposed, and r²SCAN+rVV10, optB88-vdW and RPBE are single points on those structures. optB88-vdW is close kin to rev-vdW-DF2, so their agreement shows little, and RPBE has no dispersion, so it binds large fragments too weakly. A star marks what is adsorbed. Each fragment is alone in its cell on a clean face, where a film that grows is crowded and rough. Energies are electronic, with no zero-point energy unless they say so. The slab is Ti30Si60, with its lowest 50 atoms held, in a cell of 1.36 nm² by 25 Å, with a dipole correction. Its k-mesh is 2×2 shifted for structures and 3×3 for energies, which are extrapolated from a Gaussian smearing of 0.2 eV. Each energy had a search for lower electronic states. rev-vdW-DF2's also tested for a magnet, and the other methods have spin only where it found one. Wavenumbers are with the slab held still, so by the reduced mass the stretch of a bond to one of its atoms is too low, by up to about half where that atom is much the lighter. Reactants and products are each at their lowest found, and apart, from runs that aren't among those timed here. Atoms count as bonded within 1.22 times the sum of their covalent radii plus 0.1 Å, and hollows of different stacking aren't told apart.", "search": "The learned potential PET-MAD began 18 scans and 40 guesses with the bonds half made, and refined the lowest, which it also tried at 24 other places. Another learned potential climbed from 32 copies of the lowest tops. DFT tried 2 of the lowest paths, and a lower one may exist. Moves between sites and conformers are taken to be faster than the step. One calculator jumped between all these structures, which is the likely cause of any warning on its trajectory's energy.", "known_errors": ["Against 15 barriers of small molecules on Ru, Rh, Ir and NiAl, derived from measurements (three are those of functionals that match molecular beams, one of them RPBE), the mean absolute error was 0.41 eV (46% of the mean size) in rev-vdW-DF2, 0.50 (55%) in r²SCAN+rVV10, 0.35 (39%) in optB88-vdW and 0.16 (18%) in RPBE. On average rev-vdW-DF2 put the 7 from the gas 0.56 eV (77%) too low, the 5 splittings on the surface 0.29 eV (31%) too low and the 3 recombinations 0.28 eV (22%) too high. In rev-vdW-DF2, 29 differences between them of over 0.2 eV (0.87 on average) were 58% off, and 86% had the right sign. So rev-vdW-DF2 missed our pass mark (0.2 eV and 25%, with differences under 50% off and 85% right in sign). RPBE met it. Trends between faces are barely tested. No measured case had a halogen, a precursor or a large ligand, or was on Mo or a silicide.", "A random 162 steps were searched again on PET-MAD alone, about three times as hard and from another seed. In rev-vdW-DF2 its top was over 0.1 eV lower (about 14% of a typical barrier) in 24, and that much higher in 11. Only 10 of the lower ones were converged saddles that lead to the products, and those were at most 0.5 eV lower.", "As a test of the program alone, VASP made r²SCAN+rVV10 single points on the same structures for 1099 steps of smaller fragments without spin. Its barriers differed from our DFT code's by a mean 0.004 eV (0.6% of their mean size), and by at most 0.03."], "outcome": "The top is a saddle that was converged on DFT's forces, with a negative curvature along its mode. DFT relaxations from its two sides gave the structures before and after it. Those could stop at 0.05 eV/Å, so either may be a shelf and no true minimum.", "top_above_the_reactants_eV": {"rev-vdW-DF2": 1.37, "r²SCAN+rVV10": 1.48, "optB88-vdW": 1.33, "RPBE": 1.39, "range": "0.15 eV, 11% of their mean size (0.15 eV without RPBE)"}, "reaction_energy_eV": {"rev-vdW-DF2": -0.46, "r²SCAN+rVV10": -0.46, "optB88-vdW": -0.51, "RPBE": -0.29, "range": "0.22 eV, 51% of their mean size (0.05 eV without RPBE)", "signs": "agree"}, "rates": {"about": "By transition-state theory, at kT/h over the highest in free energy of the top and the two sides, with no tunnelling, diffusion or count of equivalent paths. Where two fragments meet, a constant is per site, and is to be multiplied by both coverages. The adsorbate's atoms vibrate harmonically on a rigid slab, with imaginary modes and those under 50 cm⁻¹ raised to that, which understates the entropy of what is loosely bound.", "°C": [200, 300, 400], "forward": {"rev-vdW-DF2_zero_point_change_to_the_top_eV": -0.07, "rev-vdW-DF2_prefactor_over_the_top_at_300_°C_per_s": "7.4e+12", "log10_rate_constant_per_s": {"rev-vdW-DF2": [-1.1, 1.4, 3.2], "r²SCAN+rVV10": [-2.2, 0.5, 2.4], "optB88-vdW": [-0.6, 1.8, 3.5], "RPBE": [-1.3, 1.2, 3.0], "range": [1.6, 1.3, 1.1], "range_without_RPBE": [1.6, 1.3, 1.1]}}, "backward": {"rev-vdW-DF2_zero_point_change_to_the_top_eV": -0.05, "rev-vdW-DF2_prefactor_over_the_top_at_300_°C_per_s": "8.2e+12", "log10_rate_constant_per_s": {"rev-vdW-DF2": [-6.1, -2.8, -0.4], "r²SCAN+rVV10": [-7.3, -3.7, -1.2], "optB88-vdW": [-6.2, -2.9, -0.5], "RPBE": [-4.6, -1.5, 0.7], "range": [2.7, 2.2, 1.9], "range_without_RPBE": [1.2, 0.9, 0.8]}}}, "in_rev-vdW-DF2": {"apart": {"CCHCHC*": "C to 2 Si and 1 Ti (×2)", "C*": "C to 2 Si and 2 Ti", "CHCHC*": "C to 1 Si and 2 Ti; C to 1 Ti; C to 1 Si and 1 Ti"}, "along_the_path": {"before": {"eV_against_the_top_on_the_structures_mesh": -1.37, "parting_C4–C6_Å": 1.5, "bonded": "C to 2 Si and 1 Ti (×2)"}, "top": {"eV_against_the_top_on_the_structures_mesh": 0.0, "parting_C4–C6_Å": 2.14, "bonded": "C to 2 Si and 1 Ti; C to 1 Si; C to 2 Si and 2 Ti"}, "after": {"eV_against_the_top_on_the_structures_mesh": -0.53, "parting_C4–C6_Å": 2.96, "bonded": "C to 2 Si and 2 Ti (×2); C to 1 Si"}}, "at_the_top": {"bonds_to_the_slab_Å": {"C1–Si(s)": [1.88, 1.94], "C1–Ti(s)": [2.22], "C4–Si(s)": [1.96], "C6–Si(s)": [1.79, 1.86], "C6–Ti(s)": [2.17, 2.2]}, "own_bonds_Å": {"C1–C2": 1.47, "C2–H3": 1.1, "C2–C4": 1.38, "C4–H5": 1.1}, "bader_charge_e": -4.05, "bader_charges_e": {"C1": -1.61, "C2": -0.01, "H3": 0.05, "C4": -0.54, "H5": 0.06, "C6": -2.0}, "work_function_eV": {"clean": 4.95, "with_it": 4.55}, "d_band_centre_of_the_bonded_atoms_when_clean_eV": 1.01, "largest_move_of_a_slab_atom_Å": 0.38, "wavenumbers_cm-1": "358i 187 268 341 359 414 445 548 647 723 855 883 983 1104 1214 1331 3007 3039", "structure_Å": "C1 0.00 0.00 0.48; C2 -0.67 0.37 1.74; H3 -0.09 0.35 2.68; C4 -1.99 0.77 1.78; H5 -2.39 1.19 2.71; C6 -2.17 1.94 0.00; Ti(s) -1.06 0.62 -1.36; Si(s) 1.49 0.87 -0.27; Si(s) -0.82 -1.70 0.03; Si(s) -3.22 0.43 0.30; Ti(s) -3.71 2.87 -1.23; Si(s) -1.05 3.32 -0.17"}}, "run_times": ["a search for a fragment's poses with the learned potential PET-MAD (96 atoms): 394 s on 16 vCPUs (AMD EPYC).", "a search for a step's saddles with the learned potential PET-MAD (96 atoms): 1,377 s on 16 vCPUs (Intel Xeon).", "rev-vdW-DF2 search for a saddle and its ends in our DFT code, with the learned potential PET-MAD choosing the steps (96 atoms): 564 s on 16 vCPUs (AMD EPYC).", "rev-vdW-DF2 relaxation of a slab in our DFT code (90 atoms): 52 s on 16 vCPUs (Intel Xeon).", "rev-vdW-DF2 single point on a slab in our DFT code, with a search for lower electronic states, 3 runs (90 to 96 atoms): 31 to 929 s each on 16 vCPUs (AMD EPYC, Intel Xeon).", "r²SCAN+rVV10 single point on a slab in our DFT code, with a search for lower electronic states, 2 runs (90 to 96 atoms): 119 to 445 s each on 16 vCPUs (AMD EPYC, Intel Xeon).", "optB88-vdW single point on a slab in our DFT code, with a search for lower electronic states, 2 runs (90 to 96 atoms): 33 to 94 s each on 16 vCPUs (AMD EPYC, Intel Xeon).", "RPBE single point on a slab in our DFT code, with a search for lower electronic states, 2 runs (90 to 96 atoms): 34 to 44 s each on 16 vCPUs (AMD EPYC).", "searches for saddles and their ends with a learned potential, and not DFT (96 atoms): 26 s on one shared H100.", "rev-vdW-DF2 force constants of an adsorbate by finite differences in our DFT code (96 atoms): 1,626 s on 16 vCPUs (Intel Xeon)."]}